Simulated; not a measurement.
{"formula": "LaS", "space_group": "Fm-3m", "property": "the optical frequencies, with the atoms that move in each", "method": {"name": "lattice dynamics at Γ, starting from the crystal as relaxed in HSEsol", "program": "our DFT code", "run_in": "HSEsol", "as_run": ["Our DFT code calculated the vibrations at Γ from displacements in HSEsol, for the relaxed crystal. No second code here has checked a metal's vibrations in a hybrid."], "in_general": "The harmonic frequencies at the zone centre of the primitive cell are calculated in the ground state's own method and magnetic order, for a metal or an insulator. They leave out the longitudinal shift, anharmonicity and the rest of the zone, so they can't show that a crystal is stable. Against 15 or more crystals' measurements, r²SCAN's and HSE06's highest frequency was typically 2 or 3% off, more if soft. Our DFT code gives the force constants, or VASP the forces on displaced atoms, from which our own scripts take them. The scripts impose the crystal's symmetry and the acoustic sum rule, and find the modes."}, "caution": "Some of these results are doubtful; see the notes after them.", "values": {"lowest_optical_vibration_at_Γ_in_cm⁻¹": 274, "highest_vibration_at_Γ_without_the_longitudinal_shift_in_cm⁻¹": 274}, "structure": {"cell": {"a": 5.812}, "sites": [["La", "4a", 0, 0, 0], ["S", "4b", 0.5, 0.5, 0.5]], "relaxed_in": "HSEsol", "starting_structure": "a measured one from the Crystallography Open Database"}, "notes_on_the_results": {"notes": ["Our DFT code calculated the vibrations at Γ from displacements in HSEsol, for the relaxed crystal. No second code here has checked a metal's vibrations in a hybrid.", "Optical vibrations at Γ in cm⁻¹: 274 (×3). Its kinetic energy is 81% S and 19% La.", "Each element's frequency in cm⁻¹, if one of its atoms moved in every primitive cell, all in step, with the other atoms held, as a root mean square over sites and directions: La 119 and S 247. The root mean square of all the frequencies at Γ, with the three acoustic ones as zero, is 194 cm⁻¹."]}, "run_times": {"this_calculation": ["Our DFT code, HSEsol finite-difference Γ-point phonons with their ground state (2 atoms, 16×16×16 k-mesh): 1.7 min on 32 vCPUs (Intel Xeon).", "Our DFT code, r²SCAN single point with band energies (2 atoms, 1,024 k-points, bands at 145 k-points): 2 s on 4 vCPUs (AMD EPYC).", "Together these used 53 vCPU-minutes."]}}